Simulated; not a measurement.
{"fragment": "Ru(acac)2(CO)2", "formula": "RuC12H14O6", "covered_by": "CH3*, 4 in the cell, or 2.5 a nm²", "abbreviations": {"acac": "acetylacetonate, C5H7O2"}, "face": "RuAl(100)", "about": "Part of a network of reactions for the thermal atomic layer deposition of RuAl on itself. The slab was cut from the crystal at rev-vdW-DF2's lattice (a = 2.993 Å), and is 8.8 Å thick, with its lowest 57% of atoms held and Al outermost. In rev-vdW-DF2 it had the lowest surface energy of 8 endings of 5 low-index faces that aren't polar, each in its smallest cell, at chemical potentials midway between those of the film's equilibria with its two neighbouring solids. In rev-vdW-DF2's tests of this slab with Cl, CO and an adatom, a finer k-mesh than the energies' moved an energy of adsorption by up to 0.02 eV (0.9%), a wider cell (where the site was the same) by 0.02 eV (0.9%), and more held layers by 0.02 eV (1.2%), where the percentages are of those energies' mean size.", "method": "Plane-wave PAW DFT in our DFT code. rev-vdW-DF2 made the structures and vibrations, from starts that learned potentials proposed, and r²SCAN+rVV10, optB88-vdW and RPBE are single points on those structures. optB88-vdW is close kin to rev-vdW-DF2, so their agreement shows little. RPBE has no dispersion, so it binds large fragments too weakly, to the slab and to each other. A star marks what is adsorbed. Energies are electronic, with no zero-point energy unless they say so. PET-MAD ran with D3 dispersion. The slab is Al72Ru54, with its lowest 72 atoms held, in a cell of 1.61 nm² by 30 Å, with a dipole correction. Its k-mesh is 2×2 shifted for structures and 3×3 for energies, which are extrapolated from a Gaussian smearing of 0.2 eV. Each energy had a search for lower electronic states. rev-vdW-DF2's also tested for a magnet, and the other methods have spin only where it found one. In a bond or a structure the slab's atoms are marked (s) and the layer's (l), and z is from the slab's highest atom under the layer alone. Atoms count as bonded within 1.22 times the sum of their covalent radii plus 0.1 Å, and hollows of different stacking aren't told apart. Wavenumbers are with the slab held still, so by the reduced mass the stretch of a bond to one of its atoms is too low, by up to about half where that atom is much the lighter. The layer is held still too, so the stretch of a heavy atom's bond to one of its light atoms can be several times too low. The layer's copies are spectators, and whatever the equation names is added to them. Every structure has that same count, which stay whole on the slab but are arranged anew, and its energy is taken against the layer alone, as its own search arranged it, which needn't be the lowest way. What is added can squeeze the spectators into the rest of a small cell, which can cost more than on a wide face at this coverage. Only a metal atom that is added, bare or in a complex, may bond to spectators, and not if one of its ligands is their like. Any other bond to one counts as another species, and so as another step. Whether such a layer would form, or last at a process's temperature, isn't tested here.", "the_layer_alone_in_rev-vdW-DF2": {"copies_by_their_bonds": {"C to 1 Al": 4}}, "known_errors": ["Against 9 binding energies of H, O and small molecules on Ru, Rh and Ir, derived from measurements, the mean absolute error was 0.33 eV (29% of the mean size) in rev-vdW-DF2, 0.49 (43%) in r²SCAN+rVV10, 0.33 (29%) in optB88-vdW and 0.29 (25%) in RPBE. In rev-vdW-DF2, all of them were too strong. RPBE's error is mostly that of NH₃ and two alkanes, which it binds too weakly or not at all. In rev-vdW-DF2, 7 differences between them of over 0.2 eV (0.61 on average) were 25% off, and 100% had the right sign. So rev-vdW-DF2 missed our pass mark (0.2 eV and 25%, with differences under 50% off and 85% right in sign). Trends between faces are barely tested. No measured case had a halogen, a precursor or a large ligand, or was on Mo or a compound.", "In all 26 whole reactions that were checked against tabulated enthalpies (of metal halides, carbonyls and RuO₄), all four methods put the way from the gaseous precursor to the film too far uphill, by a mean 1.6 to 1.9 eV a molecule (47% to 57% of the mean size). Their spread doesn't show this error, and how it's shared among the steps is unknown.", "That check is of clean faces. Among spectators only two values were checked, water's binding among O on Ru and CO's barrier to burning among O on Rh (with 0.44 of a layer, against the measured 0.5), and the mean absolute error was 0.18 eV (20% of the mean size) in rev-vdW-DF2, 0.33 (37%) in r²SCAN+rVV10, 0.18 (21%) in optB88-vdW and 0.27 (30%) in RPBE. These are too few for a pass.", "A lower arrangement may exist. A fragment that is no step's reactant has seldom had such a start.", "Of 161 random states and tops on covered faces, a search twice as long from another seed found one lower by over 0.1 eV for 29 (18%), by 1.12 eV at most, and only a higher one for 25. It found one for 1 of the 2 that had none.", "In 14 random cases with no spin in the narrower cells, VASP's r²SCAN+rVV10 gave the saddles' heights over their two ends within 0.008 eV of this program's on average (1.0% of their mean size), and 0.04 eV at worst."], "search": "The learned potential PET-MAD relaxed 56 starts, and then 32 changes to the lowest. The starts brought the free molecule down onto the layer or into a hole in it, or took its poses from the clean face, so a lower form may lie behind a barrier. One more had DFT's state on the clean face, held while the spectators settled. Another learned potential relaxed the lowest again. DFT relaxed 5 of the proposed structures.", "reaction": "Ru(acac)2(CO)2(g) → Ru(acac)2(CO)2*", "its_energy_eV": {"covered": {"rev-vdW-DF2": -4.43, "r²SCAN+rVV10": -4.35, "optB88-vdW": -4.84, "RPBE": -1.7, "range": "3.14 eV, 82% of their mean size (0.49 eV without RPBE)", "signs": "agree"}, "clean": {"rev-vdW-DF2": -4.51, "r²SCAN+rVV10": -4.46, "optB88-vdW": -4.86, "RPBE": -2.2}}, "rise_from_the_clean_face_eV": {"rev-vdW-DF2": 0.08, "r²SCAN+rVV10": 0.1, "optB88-vdW": 0.02, "RPBE": 0.5, "range": "0.48 eV, 274% of their mean size (0.08 eV without RPBE)", "signs": "too near zero to tell"}, "in_rev-vdW-DF2": {"bonded": "O to 1 Al (×4); C to 1 Al", "bonded_on_the_clean_face": "O to 1 Al (×4); C to 1 Al", "bonds_to_the_slab_Å": {"O7–Al(s)": [1.81], "O15–Al(s)": [1.79], "O21–Al(s)": [1.81], "C24–Al(s)": [2.12], "O29–Al(s)": [1.81]}, "own_bonds_Å": {"Ru1–C6": 2.05, "C2–C6": 1.5, "Ru1–O7": 2.17, "C6–O7": 1.38, "Ru1–C8": 2.35, "C6–C8": 1.46, "C8–C10": 1.4, "C10–C11": 1.5, "C10–O15": 1.3, "C16–C20": 1.51, "C20–O21": 1.33, "C20–C22": 1.39, "C22–C24": 1.49, "C24–C25": 1.53, "Ru1–O29": 2.31, "C24–O29": 1.46, "Ru1–C30": 1.84, "C30–O31": 1.17, "Ru1–C32": 1.84, "C32–O33": 1.16}, "bader_charge_e": -3.35, "bader_charges_e": {"Ru1": 0.87, "C2": 0.04, "C6": 0.44, "O7": -1.32, "C8": -0.12, "C10": 0.73, "C11": 0.02, "O15": -1.38, "C16": 0.02, "C20": 0.54, "O21": -1.35, "C22": -0.21, "C24": -0.05, "C25": 0.03, "O29": -1.28, "C30": 0.86, "O31": -1.15, "C32": 0.88, "O33": -1.12}, "work_function_eV": {"the_layer_alone": 4.22, "with_it": 4.4}, "to_the_nearest_spectators_Å": ["H12–H(l) 2.30", "H23–H(l) 2.42", "H3–H(l) 3.08"], "structure_Å": "Ru1 0.00 0.00 2.98; C2 -1.74 2.66 3.47; H3 -2.69 3.11 3.13; H4 -1.75 2.68 4.57; H5 -0.91 3.28 3.11; C6 -1.61 1.26 2.97; O7 -1.30 1.10 1.63; C8 -2.27 0.11 3.56; H9 -2.31 0.11 4.65; C10 -2.95 -0.95 2.93; C11 -3.34 -2.14 3.77; H12 -4.43 -2.13 3.93; H13 -2.83 -2.13 4.74; H14 -3.09 -3.06 3.23; O15 -3.34 -0.96 1.70; C16 -0.98 -5.47 2.85; H17 -1.72 -6.01 2.23; H18 -1.52 -5.11 3.74; H19 -0.19 -6.16 3.17; C20 -0.45 -4.27 2.11; O21 -1.39 -3.48 1.60; C22 0.92 -4.01 2.08; H23 1.53 -4.77 2.58; C24 1.67 -2.78 1.72; C25 2.72 -2.45 2.77; H26 3.41 -3.30 2.93; H27 2.26 -2.20 3.74; H28 3.33 -1.58 2.45; O29 0.80 -1.62 1.53; C30 1.50 1.07 2.89; O31 2.44 1.77 2.89; C32 0.50 -0.48 4.68; O33 0.75 -0.74 5.79; Al(s) -1.58 1.08 -0.16; Al(s) -3.62 -1.02 -0.07; Al(s) -1.58 -3.13 -0.16; Al(s) 2.59 -3.13 -0.16; Al(s) 0.57 -1.10 -0.18; H(l) -6.18 -2.37 2.47; H(l) 3.23 -6.48 2.43; H(l) -5.41 4.37 2.39"}, "run_times": ["a search for a fragment's layers with the learned potential PET-MAD (214 atoms): 13,337 s on 16 vCPUs (Intel Xeon).", "anneals by molecular dynamics, and relaxations with a learned potential, and not DFT (142 atoms): 139 s on one shared H100.", "relaxations with a learned potential, and not DFT, 2 runs (142 to 175 atoms): 1 to 2 s each on one shared H100.", "rev-vdW-DF2 relaxation of a slab in our DFT code, 9 runs (142 to 175 atoms): 160 to 2,118 s each on 16 vCPUs (AMD EPYC, Intel Xeon).", "rev-vdW-DF2 single point on a slab in our DFT code, with a search for lower electronic states, 4 runs (142 to 175 atoms): 152 to 409 s each on 16 vCPUs (AMD EPYC, Intel Xeon).", "a search for a fragment's poses with the learned potential PET-MAD (159 atoms): 1,944 s on 16 vCPUs (AMD EPYC).", "a search for a fragment's poses among spectators with the learned potential PET-MAD (175 atoms): 840 s on 16 vCPUs (Intel Xeon).", "a search for spectators' places around a held fragment with the learned potential PET-MAD (175 atoms): 498 s on 16 vCPUs (Intel Xeon).", "r²SCAN+rVV10 single point on a slab in our DFT code, with a search for lower electronic states, 2 runs (142 to 175 atoms): 611 to 652 s each on 16 vCPUs (Intel Xeon).", "optB88-vdW single point on a slab in our DFT code, with a search for lower electronic states, 2 runs (142 to 175 atoms): 97 to 136 s each on 16 vCPUs (AMD EPYC).", "RPBE single point on a slab in our DFT code, with a search for lower electronic states, 2 runs (142 to 175 atoms): 81 to 134 s each on 16 vCPUs (AMD EPYC, Intel Xeon).", "rev-vdW-DF2 force constants of an adsorbate by finite differences in our DFT code, 6 runs (175 atoms): 1,098 to 3,821 s each on 16 vCPUs (AMD EPYC, Intel Xeon)."]}